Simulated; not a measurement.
{"formula": "Cm(OH)3", "space_group": "P6_3/m", "property": "refractive index and optical absorption", "method": {"name": "r²SCAN by independent particles, moved to HSE06's gap, without excitons, local fields, phonons or spin–orbit coupling", "program": "dft", "known_error": "We have no test on magnets, and in our tests on 54 other crystals with direct gaps over 1.2 eV, it missed the refractive index measured below the gap by 3% on average."}, "notes": ["In a magnet one shift for all transitions is crude, and those within an ion's own shell, which colour many such crystals, are missing. If p, d or f levels of Cm form a band edge, spin–orbit coupling mixes them, which can brighten a weak or forbidden transition, though not one that parity forbids, and can shrink the spread between polarisations. r²SCAN misplaces the f levels of Cm, so the transitions from or to them are unreliable.", "Spin–orbit coupling, which is left out, narrows the band gap by an estimated 0.59 eV, and may move the onsets by as much.", "The onsets share the error of HSE06's gap. We have no test on such magnets, and in our tests on four magnetic dioxides of actinides HSE06 missed the measured gap by 0.3 eV on average.", "The remaining notes are on the crystal's structure and ground state.", "Nearly all the compounds of Cm from which the hull is built are copies of like elements' compounds, so a missing competing phase is likelier than usual.", "The gap in r²SCAN is typically 20 to 30% too narrow, by our tests.", "With spin–orbit coupling a gap in r²SCAN is usually too narrow, so it needn't be nearer the real one than the gap without.", "r²SCAN can choose the wrong magnetic order, or give one to a crystal that really has none."], "structure": {"cell": {"a": 6.418, "c": 3.703}, "sites": [["Cm", "2c", "1/3", "2/3", 0.25], ["O", "6h", 0.3927, 0.082, 0.25], ["H", "6h", 0.2744, 0.1325, 0.25]], "relaxed_in": "r²SCAN", "starting_structure": "a guess, made by putting other elements into another crystal's structure, with its cell estimated from like compounds, by learned potentials and a fit to DFT's volumes"}, "values": {"refractive_index_at_long_wavelengths": 1.8, "electronic_permittivity": 3.25, "refractive_index_at_589_nm": 1.83, "refractive_index_at_589_nm_by_polarisation": {"across c": 1.82, "along c": 1.84}, "birefringence_at_long_wavelengths": 0.022, "birefringence_at_589_nm": 0.026, "abbe_number": 54, "onset_of_direct_absorption_at_1_per_μm_eV": 5.31, "onset_above_band_gap_eV": 0.43, "onset_of_direct_absorption_at_10_per_μm_eV": 6.29, "direct_absorption_at_589_nm_per_μm": 0, "efficiency_of_an_ideal_solar_cell_0.5_μm_thick_by_direct_absorption_percent": 0.0}, "ground_state": {"method": "r²SCAN", "program": "dft", "energy_above_hull_meV_per_atom": 0, "magnetic_order": "antiferromagnetic"}, "notes_on_the_results": {"notes": ["Every transition is moved up by 1.51 eV, which makes the least direct gap 5.08 eV, as in HSE06. The band gap in HSE06 is 4.88 eV, and without phonons nothing is absorbed between the two.", "The transition across r²SCAN's least direct gap is weak: its Kane energy 2|p|²/m is 0.23 eV, as a mean over polarisations (0.33 across c and 0.05 along c). That is summed over the 5 transitions within about 0.03 eV of the lowest. The first transition at that point whose mean Kane energy is 1 eV or more lies 0.65 eV higher.", "Some polarisation reaches 1 per μm at 5.29 eV, and at 5.43 eV all of them do, a spread of 0.14 eV. By axis, it is first reached at 5.41 eV across c and 5.30 eV along c.", "Up to 12 eV, the mean ε₂, smoothed by 0.1 eV, has peaks of 1.5 at 6.6 eV, 2.9 at 8.9 eV and 4.4 at 10.9 eV."]}, "run_times": {"this_property": ["HSE06 single point with band energies (28 atoms, 24 k-points, bands at 7 k-points, spin-polarised): 5.6 min on 16 vCPUs (Intel Xeon).", "r²SCAN single point with independent-particle optics, 2 runs (28 atoms, 180 k-points, spin-polarised): 44 s (1 k-point for the optics, 90 empty bands) and 41 min (114 empty bands, k·p interpolation between the k-points) on 16 vCPUs (Intel Xeon).", "Together these used 13 vCPU-hours."]}}